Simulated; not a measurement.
{"formula": "Li4TlSbO6", "space_group": "C2", "property": "effective masses", "method": {"name": "r²SCAN without spin–orbit coupling or phonons, as the bare bands' conductivity masses, averaged over each edge's carriers at 300 K", "program": "The DFT code and BoltzTraP2 26.3.1", "known_error": "In our tests against HSE06 with spin–orbit coupling, r²SCAN's mean masses were 8% off for the electrons of 12 semiconductors and 13% off for the holes of nine, which were mostly too light."}, "notes": ["A carrier's mass is the harmonic mean over directions.", "The distance to the next band is the least at one k-point, among the states within 0.1 eV of the edge.", "Coordinates of k are in the reciprocal axes of the conventional cell.", "The remaining notes are on the crystal's structure and ground state.", "The gap in r²SCAN is typically 20 to 30% too narrow, by our tests."], "structure": {"cell": {"a": 5.392, "b": 9.462, "c": 5.231, "beta": 109.32}, "sites": [["Li", "2a", 0, 0, 0], ["Li", "2a", 0, 0.3053, 0], ["Li", "2a", 0, 0.6738, 0], ["Li", "2b", 0, 0.8246, 0.5], ["Tl", "2b", 0, 0.4899, 0.5], ["Sb", "2b", 0, 0.158, 0.5], ["O", "4c", 0.2216, 0.0088, 0.7394], ["O", "4c", 0.2275, 0.1615, 0.2671], ["O", "4c", 0.2284, 0.3066, 0.7398]], "relaxed_in": "r²SCAN", "starting_structure": "a calculated one from the Open Quantum Materials Database"}, "values": {"electron_mass_mₑ": 0.48, "electron_masses_by_direction_mₑ": {"along b": 0.43, "at 7° from a": 0.47, "at 7° from the normal to the ab plane": 0.57}, "electron_density_of_states_mass_mₑ": 0.47, "effective_density_of_conduction_states_at_300_K_per_cm3": 8.2e+18, "conduction_bottom_at": "Γ", "distance_to_the_next_conduction_band_eV": 2.98, "hole_mass_mₑ": 2.7, "hole_masses_by_direction_mₑ": {"along c": 2.0, "along b": 2.5, "normal to the bc plane": 4.5}, "hole_density_of_states_mass_mₑ": 5.1, "effective_density_of_valence_states_at_300_K_per_cm3": 2.9e+20, "valence_top_at": "near k = (0.46, 0, −0.59)", "distance_to_the_next_valence_band_eV": 0.04}, "ground_state": {"method": "r²SCAN", "program": "dft", "energy_above_hull_meV_per_atom": 22, "magnetic_order": "none"}, "run_times": {"this_property": ["r²SCAN single point with band energies, 5 runs (12 atoms, 80 k-points): from 5 s (bands at 150 k-points) to 19 s (bands at 258 k-points) on 16 vCPUs, summing to 52 s.", "r²SCAN single point with band energies (12 atoms, 80 k-points, bands at 1 k-point): 12 s on 4 vCPUs (Intel Xeon).", "BoltzTraP2, band interpolation and Boltzmann transport (12 atoms, 4 bands, 665 irreducible k-points): 12 s on 4 vCPUs (Intel Xeon).", "Together these used 15 vCPU-minutes."]}}